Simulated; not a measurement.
{"formula": "ZnWN2", "space_group": "P6_3/mmc", "property": "point defect", "of": {"defect": "Al on Zn's site"}, "method": {"name": "r²SCAN supercell at one k-point, searched from several starting structures in PBEsol, corrected for its size, and set against HSE06's band edges", "program": "VASP 6.6.1, with our DFT code for the band edges and the permittivity, and pydefect 0.10.1 for the correction"}, "notes": ["Charges from +1 to −1 were calculated, in a supercell of 96 atoms whose images lie 10.1 Å apart. There, at one mean-value k-point, away from Γ, VASP relaxed nine defect structures with PBEsol, and then, with r²SCAN, the best at each charge that the defect held. A relaxation stops, often at its first step in the second functional, once it is predicted to gain under 4 meV more in the first or 8 meV in the second, and that gain is counted. One that runs out of steps may have up to 50 meV left. The size correction (after Kumagai and Oba) uses a static permittivity of 18 to 36 by axis.", "Only the nearest neighbours are listed, so longer bonds may be left out."], "caution": "Some of these results are doubtful; see the notes after them.", "structure": {"cell": {"a": 2.904, "c": 10.768}, "sites": [["Zn", "2a", 0, 0, 0], ["W", "2c", "1/3", "2/3", 0.25], ["N", "4f", "1/3", "2/3", 0.6294]], "relaxed_in": "r²SCAN", "starting_structure": "a calculated one from the Open Quantum Materials Database"}, "values": {"host_band_gap_eV": 0.96, "stable_charges": [1, 0], "further_charges_may_be_stable": true, "transition_levels": [{"charges": "+1/0", "above_valence_band_eV": 0.95, "below_conduction_band_eV": 0.01, "kind": "shallow donor"}], "formation_energy_with_fermi_level_at_valence_band_top_eV": {"+1": 0.41, "0": 1.36}, "formation_energy_with_fermi_level_in_mid_gap_eV": 0.89, "growth_for_these_energies": {"chemical_potentials_from_elements_at_0_K_eV": {"Al": -2.48, "Zn": 0.0}, "in_equilibrium_with": ["the phases into which the crystal would decompose, in its place", "elemental Zn", "solid W₂N₃ from the Materials Project", "solid Zn₃WN₄ from the Materials Project", "solid AlN from the Materials Project"]}}, "ground_state": {"method": "r²SCAN", "program": "our DFT code", "energy_above_hull_meV_per_atom": 35, "magnetic_order": "none"}, "notes_on_the_results": {"notes": ["Aligned by the mean electrostatic potential, HSE06's valence-band top lies 0.26 eV below r²SCAN's, and its conduction-band bottom 0.21 eV above r²SCAN's, whose gap is 0.48 eV with the supercell's settings. These values leave out spin–orbit coupling, which hardly changes the ground state's gap. Unless it is said below, a deep level stays put while those edges move, so its depth changes by that edge's shift.", "The level (+1/0) is shallow: no deeper state of its electron was found by a search that began in PBEsol, and a hydrogen-like model with a calculated band mass of 0.47 free-electron masses binds it by under 0.01 eV.", "At a charge of +1, it has 6 N at 2.08 Å, where Zn had 6 N at 2.18 Å.", "By these energies the crystal can't form from N₂ at 1000 K and 1 bar (−1.03 eV for N), so, of the growths that its competing phases allow, the one that needs the least of that gas is taken, whether or not it is the best. These energies put the crystal 35 meV per atom above its competing phases of other formulas, so it is taken as level with them, which narrows the chemical potentials' range or fixes them.", "At a charge of −1 the extra electrons spread widely from each of the search's usual starting structures that settled in PBEsol, whose conduction band lies too low. So three distorted starting structures were relaxed again at a k-point where that band lies 0.67 eV higher. None gave a settled structure with those electrons localised in the gap. A DX centre isn't ruled out.", "The remaining notes are on the crystal's structure and ground state.", "Another structure of this formula, one built by analogy with a form of ZnMoN₂, in space group P6_3mc, lies 24 meV per atom below the crystal.", "In r²SCAN, a gap as narrow as this crystal's is often half the real one, or less."], "on_the_method": {"known_error": "Twenty donors' levels were 0.15 eV from measured ones on average, but the seven deeper than 0.1 eV were 0.4 off and the worst 1.4; formation energies were 0.5 eV off for Schottky and Frenkel pairs, nearly all in halides, and a like calculation of neutral oxygen vacancies was 0.8 eV off."}}, "run_times": {"this_property": ["Our DFT code, r²SCAN single point (8 atoms, 192 k-points): 8 s on 4 vCPUs (Intel Xeon Platinum 8375C).", "Our DFT code, HSE06 single point with band energies (8 atoms, 243 k-points, bands at 2 k-points): 37 s on 16 vCPUs (AMD EPYC).", "Our DFT code, HSE06 single point (8 atoms, 243 k-points): 33 s on 16 vCPUs (Intel Xeon).", "Our DFT code, r²SCAN single point with band energies (8 atoms, 300 k-points, bands at 4 k-points): 6 s on 4 vCPUs (AMD EPYC).", "Our DFT code, r²SCAN DFPT Γ-point phonons, permittivity and Born charges with their ground state (8 atoms, 243 k-points, further k-points of its own for the field's response): 15 s on 16 vCPUs (AMD EPYC).", "pydefect, finite-size charge corrections, 8 runs: 2 to 3 s each on 4 vCPUs, summing to 17 s.", "Its runs, timed or not, include those on the perfect crystal, and any on an element, but not those behind its hull of competing phases."]}}